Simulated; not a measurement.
{"formula": "NbMn6Ge6", "space_group": "P6/mmm", "property": "altermagnetism and spin splitting", "method": {"name": "r²SCAN", "program": "dft", "known_error": "Its classing of a given order agreed with a second analysis for all 137 antiferromagnets in our tests, so it is as sure as the calculated order and structure."}, "notes": ["These values belong to the calculated collinear order, which may well not be the real one, and another order would have others.", "The remaining notes are on the crystal's structure and ground state.", "r²SCAN can give a metal moments that are too large, or that the real one lacks, and can choose the wrong order."], "caution": "The crystal's structure or ground state is in some doubt; see the notes after the results.", "values": {"is_altermagnet": false, "largest_spin_moment_within_a_sphere_μB": 2.42, "best_other_order_less_best_altermagnet_meV_per_magnetic_atom": -219}, "structure": {"cell": {"a": 5.057, "c": 8.164}, "sites": [["Nb", "1a", 0, 0, 0], ["Mn", "6i", 0.5, 0, 0.25], ["Ge", "2c", "1/3", "2/3", 0], ["Ge", "2d", "1/3", "2/3", 0.5], ["Ge", "2e", 0, 0, 0.3261]], "relaxed_in": "r²SCAN", "starting_structure": "a calculated one, made by putting other elements into a structure from the Materials Project or the Crystallography Open Database and relaxing it with the learned potential PET-OMat"}, "ground_state": {"method": "r²SCAN", "program": "dft", "energy_above_hull_meV_per_atom": 30, "magnetic_order": "antiferromagnetic", "kind_of_order_is_decided_in_this_method": false}, "notes_on_the_results": {"notes": ["In the calculated order, spins are parallel out to 2.53 Å, and opposed in half of the Mn–Mn pairs at 4.08 Å and in none at 4.38 Å. The real crystal's pattern can be another.", "It isn't an altermagnet, since a translation takes one spin's atoms to the other's, which makes the two spins' bands the same at every k-point. Of the orders that were searched, the best altermagnet lies 219 meV per Mn higher. That compares the best order of each sort on the structure and k-points of the search's rougher runs, and so leaves out what each gains by relaxing.", "The remaining notes are on the crystal's structure and ground state.", "The magnetic order is undecided, since the lowest states are too close to rank with confidence."]}}